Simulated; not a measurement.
{"step": "Ni(tmeda)* → Ni(CH3N(CH3)CH2CHN(CH3)CH3)* + H*", "abbreviations": {"tmeda": "tetramethylethylenediamine, C6H16N2"}, "face": "NiSi(010)", "about": "Part of a network of reactions for the thermal atomic layer deposition of NiSi on itself. The slab was cut from the crystal at rev-vdW-DF2's lattice (a = 5.156, b = 3.364, c = 5.600 Å), and is 6.7 Å thick, with its lowest 40% of atoms held and Ni and Si outermost. In rev-vdW-DF2 its surface energy is 16% above that of the lowest face that was tried, (111), at chemical potentials midway between those of the film's equilibria with its two neighbouring solids. In rev-vdW-DF2's tests of this slab with Cl, CO and an adatom, a finer k-mesh than the energies' moved an energy of adsorption by up to 0.01 eV (0.9%), a wider cell (where the site was the same) by 0.05 eV (3.9%), and more held layers by 0.03 eV (2.3%), where the percentages are of those energies' mean size. Large adsorbates in the wide cell also shift the top atoms sideways, by up to 0.5 Å, which those tests don't cover. ", "method": "Plane-wave PAW DFT in our DFT code. rev-vdW-DF2 made the structures and vibrations, from starts that learned potentials proposed, and r²SCAN+rVV10, optB88-vdW and RPBE are single points on those structures. optB88-vdW is close kin to rev-vdW-DF2, so their agreement shows little, and RPBE has no dispersion, so it binds large fragments too weakly. A star marks what is adsorbed. Each fragment is alone in its cell on a clean face, where a film that grows is crowded and rough. Energies are electronic, with no zero-point energy unless they say so. The slab is Ni40Si40, with its lowest 32 atoms held, in a cell of 1.16 nm² by 25 Å, with a dipole correction. Its k-mesh is 2×2 shifted for structures and 3×3 shifted for energies, which are extrapolated from a Gaussian smearing of 0.2 eV. Each energy had a search for lower electronic states. rev-vdW-DF2's also tested for a magnet, and the other methods have spin only where it found one. Wavenumbers are with the slab held still, so by the reduced mass the stretch of a bond to one of its atoms is too low, by up to about half where that atom is much the lighter. Reactants and products are each at their lowest found, and apart, from runs that aren't among those timed here. Atoms count as bonded within 1.22 times the sum of their covalent radii plus 0.1 Å, and hollows of different stacking aren't told apart.", "search": "The learned potential PET-MAD began 18 scans and 40 guesses with the bonds half made, and refined the lowest, which it also tried at 24 other places. Another learned potential climbed from 32 copies of the lowest tops. A second search began from a low pose of Ni(tmeda)* that DFT had relaxed, and DFT also tried pulling that apart. DFT tried 4 of the lowest paths, and a lower one may exist. Moves between sites and conformers are taken to be faster than the step. One calculator jumped between all these structures, which is the likely cause of any warning on its trajectory's energy.", "known_errors": ["Against 15 barriers of small molecules on Ru, Rh, Ir and NiAl, derived from measurements (three are those of functionals that match molecular beams, one of them RPBE), the mean absolute error was 0.41 eV (46% of the mean size) in rev-vdW-DF2, 0.50 (55%) in r²SCAN+rVV10, 0.35 (39%) in optB88-vdW and 0.16 (18%) in RPBE. On average rev-vdW-DF2 put the 7 from the gas 0.56 eV (77%) too low, the 5 splittings on the surface 0.29 eV (31%) too low and the 3 recombinations 0.28 eV (22%) too high. In rev-vdW-DF2, 29 differences between them of over 0.2 eV (0.87 on average) were 58% off, and 86% had the right sign. So rev-vdW-DF2 missed our pass mark (0.2 eV and 25%, with differences under 50% off and 85% right in sign). RPBE met it. Trends between faces are barely tested. No measured case had a halogen, a precursor or a large ligand, or was on Mo or a silicide.", "In all 26 whole reactions that were checked against tabulated enthalpies (of metal halides, carbonyls and RuO₄), all four methods put the way from the gaseous precursor to the film too far uphill, by a mean 1.6 to 1.9 eV a molecule (47% to 57% of the mean size). Their spread doesn't show this error, and how it's shared among the steps is unknown.", "A random 162 steps were searched again on PET-MAD alone, about three times as hard and from another seed. In rev-vdW-DF2 its top was over 0.1 eV lower (about 14% of a typical barrier) in 24, and that much higher in 11. Only 10 of the lower ones were converged saddles that lead to the products, and those were at most 0.5 eV lower.", "As a test of the program alone, VASP made r²SCAN+rVV10 single points on the same structures for 1099 steps of smaller fragments without spin. Its barriers differed from our DFT code's by a mean 0.004 eV (0.6% of their mean size), and by at most 0.03."], "outcome": "The top is a saddle that was converged on DFT's forces, with a negative curvature along its mode. DFT relaxations from its two sides gave the structures before and after it. Those could stop at 0.05 eV/Å, so either may be a shelf and no true minimum.", "top_above_the_reactants_eV": {"rev-vdW-DF2": 1.26, "r²SCAN+rVV10": 1.46, "optB88-vdW": 1.28, "RPBE": 0.94, "range": "0.52 eV, 42% of their mean size (0.20 eV without RPBE)"}, "reaction_energy_eV": {"rev-vdW-DF2": -0.49, "r²SCAN+rVV10": -0.65, "optB88-vdW": -0.46, "RPBE": -0.34, "range": "0.31 eV, 64% of their mean size (0.19 eV without RPBE)", "signs": "agree"}, "rates": {"about": "By transition-state theory, at kT/h over the highest in free energy of the top and the two sides, with no tunnelling, diffusion or count of equivalent paths. Where two fragments meet, a constant is per site, and is to be multiplied by both coverages. The adsorbate's atoms vibrate harmonically on a rigid slab, with imaginary modes and those under 50 cm⁻¹ raised to that, which understates the entropy of what is loosely bound.", "°C": [200, 300, 400], "forward": {"rev-vdW-DF2_zero_point_change_to_the_top_eV": -0.23, "rev-vdW-DF2_prefactor_over_the_top_at_300_°C_per_s": "7.0e+14", "log10_rate_constant_per_s": {"rev-vdW-DF2": [3.6, 5.7, 7.2], "r²SCAN+rVV10": [1.5, 4.0, 5.7], "optB88-vdW": [3.4, 5.6, 7.1], "RPBE": [7.0, 8.5, 9.6], "range": [5.5, 4.5, 3.9], "range_without_RPBE": [2.1, 1.7, 1.5]}}, "backward": {"rev-vdW-DF2_zero_point_change_to_the_top_eV": -0.1, "rev-vdW-DF2_prefactor_over_the_top_at_300_°C_per_s": "1.3e+15", "log10_rate_constant_per_s": {"rev-vdW-DF2": [-2.6, 0.6, 2.9], "r²SCAN+rVV10": [-6.4, -2.5, 0.2], "optB88-vdW": [-2.5, 0.7, 2.9], "RPBE": [2.5, 4.8, 6.4], "range": [8.9, 7.3, 6.2], "range_without_RPBE": [3.9, 3.2, 2.7]}}}, "in_rev-vdW-DF2": {"apart": {"Ni(tmeda)*": "Ni to 3 Ni and 3 Si; N to 1 Si", "Ni(CH3N(CH3)CH2CHN(CH3)CH3)*": "Ni to 4 Ni and 3 Si; N to 1 Si; C to 1 Si", "H*": "H to 1 Si"}, "along_the_path": {"before": {"eV_against_the_top_on_the_structures_mesh": -0.89, "parting_C14–H15_Å": 1.13, "bonded": "Ni to 3 Ni and 3 Si"}, "top": {"eV_against_the_top_on_the_structures_mesh": 0.0, "parting_C14–H15_Å": 1.88, "bonded": "Ni to 4 Ni and 3 Si; H to 1 Ni"}, "after": {"eV_against_the_top_on_the_structures_mesh": -0.31, "parting_C14–H15_Å": 2.41, "bonded": "Ni to 4 Ni and 4 Si; C to 1 Ni; H to 2 Ni"}}, "at_the_top": {"bonds_to_the_slab_Å": {"Ni1–Si(s)": [2.22, 2.22, 2.49], "Ni1–Ni(s)": [2.48, 2.63, 2.67, 2.76], "H15–Ni(s)": [1.66]}, "own_bonds_Å": {"Ni1–N6": 2.14, "C2–N6": 1.48, "N6–C7": 1.48, "N6–C11": 1.48, "C11–C14": 1.5, "Ni1–H15": 1.78, "C14–N17": 1.34, "N17–C18": 1.46, "N17–C22": 1.46}, "bader_charge_e": 0.13, "bader_charges_e": {"Ni1": -0.06, "C2": 0.29, "N6": -0.92, "C7": 0.28, "C11": 0.33, "C14": 0.48, "N17": -1.1, "C18": 0.32, "C22": 0.33}, "work_function_eV": {"clean": 5.01, "with_it": 3.06}, "d_band_centre_of_the_bonded_atoms_when_clean_eV": -2.02, "largest_move_of_a_slab_atom_Å": 0.28, "wavenumbers_cm-1": "395i 33 40 61 78 98 103 118 130 143 172 183 200 226 233 246 291 315 322 341 376 439 458 503 538 768 815 823 859 930 994 1009 1042 1049 1064 1082 1108 1120 1141 1147 1214 1230 1235 1287 1327 1360 1384 1391 1400 1404 1415 1417 1425 1426 1429 1438 1442 1446 1452 1522 2797 2873 2878 2884 2914 2957 2971 2978 2987 2991 3021 3023 3035 3049 3109", "structure_Å": "Ni1 0.00 0.00 0.61; C2 -1.37 1.02 3.09; H3 -0.93 1.99 2.84; H4 -2.32 0.92 2.53; H5 -1.58 0.97 4.18; N6 -0.46 -0.07 2.69; C7 -1.06 -1.36 3.09; H8 -0.48 -2.21 2.70; H9 -2.07 -1.43 2.67; H10 -1.12 -1.43 4.20; C11 0.84 0.13 3.38; H12 1.18 1.15 3.15; H13 0.68 0.07 4.48; C14 1.87 -0.89 2.99; H15 1.65 -0.30 1.21; H16 1.57 -1.93 2.89; N17 3.15 -0.71 3.37; C18 3.70 0.63 3.52; H19 3.48 1.24 2.62; H20 3.29 1.14 4.41; H21 4.79 0.56 3.63; C22 4.08 -1.82 3.37; H23 4.91 -1.63 2.68; H24 3.57 -2.74 3.04; H25 4.48 -1.98 4.39; Si(s) 1.12 0.01 -1.61; Ni(s) -0.45 -1.61 -1.59; Ni(s) -1.08 0.99 -1.58; Si(s) 0.23 2.13 0.02; Si(s) -2.00 -0.65 -0.11; Ni(s) 1.90 -1.51 0.10; Ni(s) 2.38 1.01 -0.04"}}, "run_times": ["a search for a fragment's poses with the learned potential PET-MAD (105 atoms): 731 s on 16 vCPUs (AMD EPYC).", "a search for a step's saddles with the learned potential PET-MAD, 2 runs (105 atoms): 843 to 1,684 s each on 16 vCPUs (AMD EPYC).", "rev-vdW-DF2 search for a saddle and its ends in our DFT code, with the learned potential PET-MAD choosing the steps, 4 runs (105 atoms): 1,045 to 1,604 s each on 16 vCPUs (AMD EPYC, Intel Xeon).", "rev-vdW-DF2 relaxation of a slab in our DFT code (80 atoms): 40 s on 16 vCPUs (Intel Xeon).", "rev-vdW-DF2 single point on a slab in our DFT code, with a search for lower electronic states, 3 runs (80 to 105 atoms): 38 to 545 s each on 16 vCPUs (AMD EPYC, Intel Xeon).", "r²SCAN+rVV10 single point on a slab in our DFT code, with a search for lower electronic states, 2 runs (80 to 105 atoms): 215 to 477 s each on 16 vCPUs (AMD EPYC, Intel Xeon).", "optB88-vdW single point on a slab in our DFT code, with a search for lower electronic states, 2 runs (80 to 105 atoms): 35 to 129 s each on 16 vCPUs (AMD EPYC).", "RPBE single point on a slab in our DFT code, with a search for lower electronic states, 2 runs (80 to 105 atoms): 28 to 79 s each on 16 vCPUs (AMD EPYC, Intel Xeon).", "searches for saddles and their ends with a learned potential, and not DFT (105 atoms): 56 s on one shared H100.", "rev-vdW-DF2 force constants of an adsorbate by finite differences in our DFT code, 5 runs (105 atoms): 518 to 946 s each on 16 vCPUs (AMD EPYC, Intel Xeon)."]}